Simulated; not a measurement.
{"formula": "Bi2MnTe4", "space_group": "R-3m", "property": "magnetic ground state among collinear orders", "method": {"name": "r²SCAN+rVV10", "program": "dft", "known_error": "On insulators without a U in our tests, it told rightly whether a magnet has a net moment or is an antiferromagnet in 124 of 135, missed measured ordered moments by 0.4 μB on average, and gave an order to 9 of 22 that really have none."}, "notes": ["The moments are spins alone, and a site's is that within a sphere whose radius is about 0.4 of its atom's shortest bond.", "A label such as Te1 counts that element's sites, in the structure's order.", "The values with spin–orbit coupling rest on a further run, with no atom moved and the spins started along c. All the others leave it out.", "Without spin–orbit coupling, the gap in r²SCAN+rVV10 of a compound of Pb, Bi or Po can be far wider than the real one, as it is in PbTe and Bi₂Te₃.", "With spin–orbit coupling a gap in r²SCAN+rVV10 is usually too narrow, so it needn't be nearer the real one than the gap without."], "caution": "Some of these results are doubtful; see the notes after them.", "values": {"magnetic_order": "antiferromagnetic", "kind_of_order_is_decided_in_this_method": true, "net_moment_μB_per_formula_unit": 0.0, "site_moments_μB": {"Mn": [4.47, -4.47], "Te1": [0.05, -0.05]}, "with_spin_orbit": {"sizes_of_spin_moments_μB": {"Mn": 4.46}}, "without_it_on_the_same_k_points": {"sizes_of_spin_moments_μB": {"Mn": 4.47}}, "list_of_orders": [{"order": "the ground state's order (spins opposed in none of the Mn–Mn pairs at 4.31 Å, none at 7.47 Å and all at 14.15 Å)", "energy_meV_per_magnetic_atom": -2.3}, {"order": "parallel spins", "energy_meV_per_magnetic_atom": 0}, {"order": "spins opposed in 2/3 of the Mn–Mn pairs at 4.31 Å, 2/3 at 7.47 Å and 1/3 at 14.15 Å", "energy_meV_per_magnetic_atom": 1.1}, {"order": "spins opposed in 2/3 of the Mn–Mn pairs at 4.31 Å, 1/3 at 7.47 Å and 2/3 at 14.15 Å", "energy_meV_per_magnetic_atom": 1.3}]}, "structure": {"cell": {"a": 4.311, "c": 41.716}, "sites": [["Bi", "6c", 0, 0, 0.4217], ["Mn", "3a", 0, 0, 0], ["Te", "6c", 0, 0, 0.1299], ["Te", "6c", 0, 0, 0.2963]], "relaxed_in": "r²SCAN+rVV10", "starting_structure": "a measured one from the Crystallography Open Database"}, "measured": ["The measured magnetic order is antiferromagnetic, in an A-type pattern, by neutron diffraction, on a powder, at low temperature (quoted by Yan et al., arXiv:1908.02332, 2019).", "A real order can be non-collinear, or repeat over a longer distance than any of the few arrangements that are calculated."], "ground_state": {"method": "r²SCAN+rVV10", "program": "dft", "energy_above_hull_meV_per_atom": 14}, "notes_on_the_results": {"notes": ["By their coarse meshes of k-points, the list's energies can be several meV off.", "Spins are parallel out to 12.93 Å, and opposed in all of the Mn–Mn pairs at 14.13 Å and in all at 14.77 Å. The spins form alternating (001) layers, 13.9 Å apart.", "This is the lowest state found from five collinear starts. The list's distances and energies, per Mn, are from rougher runs with fewer k-points, on the structure relaxed from parallel spins. With the two compared states relaxed and with the full k-points, this state lies 2.4 meV per Mn below parallel spins. The list leaves out further states, from +2.2 up."]}}